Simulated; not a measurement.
{"formula": "Sc5NbGa6", "space_group": "C2/m", "property": "relaxed structure and formation energy", "method": {"name": "r²SCAN", "program": "dft", "known_error": "On alloys and other crystals with few anions or none in our tests, it missed measured formation enthalpies by 0.05 eV per atom and volumes by 1.5% on average. Its competing phases and elements may have used any of our builds. Put on one zero, their energies agreed within 0.13 meV per atom in nine of ten, but about one magnetic run in fifty ended in another state."}, "notes": ["A learned potential took the relaxation's first steps, and DFT finished it. No distortion of lower symmetry was looked for, except any that an order of spins or orbitals brings, so the crystal may be unstable against one.", "The hull is built from a list of measured and predicted phases of these elements, in the same method. Most of those were relaxed by a learned potential and then loosely by DFT, which in a few left the potential's cell as it was.", "In our tests the cohesive energies of 22 transition metals missed by 0.4 eV per atom on average, and a compound carries its elements' errors in proportion.", "The states at the Fermi level are averaged over about 0.1 eV.", "A label such as Sc1 counts that element's sites, in the structure's order.", "The formation energy is relative to hcp Sc (ferromagnetic in r²SCAN, unlike the real metal; the moments lower that metal by about 40 meV per Sc atom), bcc Nb and α-Ga.", "Our list of phases has no other structure of this formula, so none was compared."], "caution": "Some of these results are doubtful; see the notes after them.", "structure": {"cell": {"a": 14.512, "b": 6.015, "c": 4.984, "beta": 94.26}, "sites": [["Sc", "2a", 0, 0, 0], ["Sc", "4i", 0.1691, 0, 0.6843], ["Sc", "4i", 0.332, 0, 0.319], ["Nb", "2b", 0, 0.5, 0], ["Ga", "4h", 0, 0.2594, 0.5], ["Ga", "8j", 0.16, 0.2553, 0.1828]], "relaxed_in": "r²SCAN", "before_relaxation": {"source": "a calculated one from the Alexandria database", "space_group": "C2/m", "cell": {"a": 14.536, "b": 6.121, "c": 4.972, "beta": 95.02}, "sites": [["Sc", "2a", 0, 0, 0], ["Sc", "4i", 0.1707, 0, 0.6853], ["Sc", "4i", 0.3345, 0, 0.3194], ["Nb", "2b", 0, 0.5, 0], ["Ga", "4h", 0, 0.2554, 0.5], ["Ga", "8j", 0.1605, 0.2524, 0.1822]]}}, "values": {"formation_energy_eV_per_atom": -0.564, "energy_above_hull_meV_per_atom": 84, "cohesive_energy_eV_per_atom": 4.2, "band_gap_eV": 0.0, "states_at_fermi_level_per_eV_per_atom": 0.56, "unenhanced_sommerfeld_coefficient_mJ_per_K2_per_mol_of_atoms": 1.32, "density_g_per_cm3": 5.63, "volume_Å3_per_atom": 18.08, "magnetic_order": "antiferromagnetic", "kind_of_order_is_decided_in_this_method": false, "net_moment_μB_per_formula_unit": 0.0, "dimensions_of_bonding": 3, "is_polar": false, "nearest_neighbours_Å": {"Nb–Ga": 2.84, "Sc–Ga": 2.87}, "neighbours": {"Sc1": "8 Ga (4 at 2.87 and 4 at 2.94 Å), 2 Nb at 3.01 Å and 2 Sc at 3.01 Å [cuboctahedron]", "Sc2": "8 Ga (2 at 2.92, 4 at 2.93 and 2 at 2.99 Å) and 4 Sc (3 at 3.01 and 1 at 3.09 Å) [cuboctahedron]", "Sc3": "8 Ga at 2.88 to 2.97 Å, 3 Sc (2 at 3.01 and 1 at 3.09 Å) and 1 Nb at 3.01 Å [cuboctahedron]", "Nb": "8 Ga (4 at 2.84 and 4 at 2.88 Å) and 4 Sc at 3.01 Å [cuboctahedron]", "Ga1": "2 Nb at 2.88 Å, 4 Ga (1 at 2.89, 2 at 2.90 and 1 at 3.12 Å) and 6 Sc (2 at 2.92, 2 at 2.94 and 2 at 2.99 Å) [cuboctahedron]", "Ga2": "1 Nb at 2.84 Å, 7 Sc at 2.87 to 2.97 Å and 4 Ga at 2.90 to 3.30 Å [cuboctahedron]"}, "lowest_mixture_of_other_formulas": [{"formula": "ScGa", "space_group": "Cmcm", "share_of_atoms": 0.75, "formation_energy_eV_per_atom": -0.683, "structure_is_from": "the Materials Project"}, {"formula": "Nb3Ga2", "space_group": "P4/mbm", "share_of_atoms": 0.139, "formation_energy_eV_per_atom": -0.449, "structure_is_from": "the Materials Project"}, {"formula": "Sc3Ga5", "space_group": "Pnma", "share_of_atoms": 0.111, "formation_energy_eV_per_atom": -0.655, "structure_is_from": "the Materials Project"}], "energy_above_that_mixture_meV_per_atom": 84}, "notes_on_the_results": {"notes": ["The magnetic order is undecided, since the lowest states are too close to rank with confidence. DFT often gives a metal weak moments that the real one lacks, so this one's may not be real."]}, "run_times": {"relaxation_and_ground_state": ["The learned potential PET-MAD, first guess at the structure, which DFT may not use (12 atoms): 11 s on 4 vCPUs (AMD EPYC).", "r²SCAN single point, 2 runs (12 atoms): 13 s (144 k-points, light settings) and 20 s (48 k-points, spin-polarised) on 4 vCPUs (AMD EPYC).", "r²SCAN single point, 29 runs (spin-polarised): from 10 s (12 atoms, 144 k-points, light settings) to 93 s (24 atoms, 120 k-points, light settings) on 16 vCPUs (AMD EPYC), summing to 17 min.", "r²SCAN relaxation (12 atoms, 192 k-points, spin-polarised, 6 steps): 34 s on 16 vCPUs (AMD EPYC).", "r²SCAN single point with band energies (24 atoms, 240 k-points, bands at 178 k-points, spin-polarised): 2.1 min on 16 vCPUs (AMD EPYC).", "Together these used 5.3 vCPU-hours."]}}